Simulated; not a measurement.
{"formula": "C16H13N3", "space_group": "P-1", "property": "effective masses", "method": {"name": "r²SCAN+rVV10 without spin–orbit coupling or phonons, as the bare bands' conductivity masses, averaged over each edge's carriers at 300 K", "program": "The DFT code and BoltzTraP2 26.3.1"}, "notes": ["A carrier's mass is the harmonic mean over directions.", "The distance to the next band is the least at one k-point, among the states within 0.1 eV of the edge.", "A density-of-states mass gives the effective density of states at 300 K, and can lie under the conductivity mass where a band isn't parabolic.", "Values are capped at 50 mₑ. A heavier mass is only rough, and the interpolation's noise can make it far too light.", "Coordinates of k are in the reciprocal axes of the conventional cell.", "The remaining notes are on the crystal's structure and ground state.", "In a crystal of molecules, the gap in r²SCAN+rVV10 was typically 35 to 45% narrower than by G₀W₀ in our tests."], "caution": "Some of these results are doubtful; see the notes after them.", "structure": {"cell": {"a": 7.391, "b": 8.18, "c": 10.537, "alpha": 91.5, "beta": 72.72, "gamma": 73.56}, "sites": [["C", "2i", 0.0226, 0.0814, 0.2192], ["C", "2i", 0.0347, 0.9397, 0.3076], ["C", "2i", 0.1138, 0.7577, 0.728], ["C", "2i", 0.1, 0.7597, 0.2329], ["C", "2i", 0.1404, 0.6174, 0.8031], ["C", "2i", 0.1583, 0.0384, 0.0879], ["C", "2i", 0.2389, 0.7255, 0.5931], ["C", "2i", 0.2256, 0.3277, 0.4347], ["C", "2i", 0.2859, 0.8716, 0.0374], ["C", "2i", 0.2925, 0.7234, 0.116], ["C", "2i", 0.3328, 0.0496, 0.8767], ["C", "2i", 0.3806, 0.2023, 0.322], ["C", "2i", 0.3968, 0.8769, 0.904], ["C", "2i", 0.41, 0.0977, 0.7507], ["C", "2i", 0.4496, 0.0295, 0.3456], ["C", "2i", 0.4577, 0.2487, 0.197], ["H", "2i", -0.0177, 0.7442, 0.1957], ["H", "2i", 0.1093, 0.0369, 0.6153], ["H", "2i", 0.0932, 0.2859, 0.4716], ["H", "2i", 0.1188, 0.6668, 0.3039], ["H", "2i", 0.1412, 0.9475, 0.3594], ["H", "2i", 0.1276, 0.2733, 0.9959], ["H", "2i", 0.1811, 0.4551, 0.4043], ["H", "2i", 0.2817, 0.3389, 0.5187], ["H", "2i", 0.3153, 0.6077, 0.0511], ["H", "2i", 0.3647, 0.2288, 0.7291], ["H", "2i", 0.388, -0.0051, 0.4442], ["H", "2i", 0.4206, 0.6987, 0.1532], ["H", "2i", 0.4083, 0.3808, 0.1772], ["N", "2i", 0.1628, 0.5033, 0.866], ["N", "2i", 0.1904, 0.145, 0.9887], ["N", "2i", 0.338, 0.6974, 0.4817]], "relaxed_in": "r²SCAN+rVV10", "starting_structure": "a measured one from the Crystallography Open Database"}, "values": {"electron_mass_mₑ": 14, "electron_masses_by_direction_mₑ": {"at 23° from the normal to the bc plane": 10, "at 12° from the normal to the ab plane": 14, "at 13° from b": 29}, "electron_density_of_states_mass_mₑ": 10, "effective_density_of_conduction_states_at_300_K_per_cm3": 8.5e+20, "conduction_bottom_at": "near k = (0.02, −0.42, 0.22)", "distance_to_the_next_conduction_band_eV": 0.0, "hole_mass_mₑ": 25, "hole_masses_by_direction_mₑ": {"at 18° from the normal to the ab plane": 14, "at 12° from [1−10]": 31, "at 19° from [110]": "over 50"}, "hole_density_of_states_mass_mₑ": 17, "effective_density_of_valence_states_at_300_K_per_cm3": 1.7e+21, "valence_top_at": "near k = (0.07, −0.15, 0.37)", "distance_to_the_next_valence_band_eV": 0.0}, "ground_state": {"method": "r²SCAN+rVV10", "program": "dft", "energy_above_hull_meV_per_atom": 202, "magnetic_order": "none"}, "notes_on_the_results": {"notes": ["Holes, whose edge lies at a point near k = (0.07, −0.15, 0.37): 14.1 mₑ at 18° from the normal to the ab plane, 30.7 at 12° from [1−10] and 54 at 19° from [110], with a harmonic mean of 24.5. Their density-of-states mass, with all bands and valleys, is 16.7 mₑ. At the edge's own wavevector, the next band lies 0.14 eV lower. Among the states within 0.1 eV of the edge, that vertical distance falls to zero.", "HSE06 puts the valence top at zone-boundary point k = (0.5, 0, 0.5), so the holes' masses may differ from these.", "The remaining notes are on the crystal's structure and ground state.", "Its volume ends 8% smaller than in the measured structure from which it began. The calculation leaves out thermal and zero-point expansion."], "on_the_method": {"known_error": "We have no test on crystals of molecules or on bands as narrow as its electrons' and holes', whose masses depend strongly on the functional, and whose real carriers often hop as small polarons."}}, "run_times": {"this_property": ["r²SCAN+rVV10 single point with band energies, 5 runs (64 atoms, 18 k-points): from 7 s (bands at 2 k-points) to 46 s (bands at 320 k-points) on 16 vCPUs (AMD EPYC), summing to 2.1 min.", "BoltzTraP2, band interpolation and Boltzmann transport (64 atoms, 6 bands, 305 irreducible k-points): 3 s on 4 vCPUs (Intel Xeon).", "Together these used 34 vCPU-minutes."]}}